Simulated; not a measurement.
{"formula": "Na2SiH6", "space_group": "Fm-3m", "property": "refractive index and optical absorption", "method": {"name": "r²SCAN by independent particles, moved to HSE06's gap, without excitons, local fields, phonons or spin–orbit coupling", "program": "dft", "known_error": "In our tests on 54 crystals with direct gaps over 1.2 eV, it missed the refractive index measured below the gap by 3% on average, while Abbe numbers were about a quarter too high, and absorption near the edge was often only half the measured."}, "notes": ["The onsets share the error of HSE06's gap. In our tests on 150 semiconductors to which it gave 1 to 4 eV, HSE06 missed the measured gap by 0.3 eV on average, and was up to about 1 eV too narrow in ionic ones.", "The remaining notes are on the crystal's structure and ground state.", "The gap in r²SCAN is typically 20 to 30% too narrow, by our tests."], "caution": "Some of these results are doubtful; see the notes after them.", "structure": {"cell": {"a": 7.059}, "sites": [["Na", "8c", 0.25, 0.25, 0.25], ["Si", "4a", 0, 0, 0], ["H", "24e", 0.2266, 0, 0]], "relaxed_in": "r²SCAN", "starting_structure": "a calculated one, made by putting other elements into a structure from the Materials Project or the Crystallography Open Database and relaxing it with the learned potential PET-OMat"}, "values": {"refractive_index_at_long_wavelengths": 1.74, "electronic_permittivity": 3.03, "refractive_index_at_589_nm": 1.78, "abbe_number": null, "onset_of_direct_absorption_at_1_per_μm_eV": 4.41, "onset_above_band_gap_eV": 1.88, "onset_of_direct_absorption_at_10_per_μm_eV": 6.57, "direct_absorption_at_589_nm_per_μm": 0, "efficiency_of_an_ideal_solar_cell_0.5_μm_thick_by_direct_absorption_percent": 0.5}, "ground_state": {"method": "r²SCAN", "program": "dft", "energy_above_hull_meV_per_atom": 0, "magnetic_order": "none"}, "notes_on_the_results": {"notes": ["Every transition is moved up by 0.57 eV, which makes the least direct gap 3.02 eV, as in HSE06. The band gap in HSE06 is 2.53 eV, and without phonons nothing is absorbed between the two.", "The transition across r²SCAN's least direct gap, at Γ, is forbidden or nearly so: its Kane energy 2|p|²/m is under 0.01 eV. No transition at that point up to 3.0 eV higher has a mean Kane energy of 1 eV.", "Direct absorption that is under 1 per μm, but can still matter in a thick piece, begins at the least direct gap of 3.02 eV.", "Up to 10 eV, the mean ε₂, smoothed by 0.1 eV, has peaks of 6.8 at 8.0 eV and 5.9 at 9.1 eV.", "The index rises by 0.0264 from 656 to 486 nm, for an Abbe number of 29.4, which doesn't count, since with phonons the crystal would absorb some of that light across its indirect gap.", "Sunlight (AM1.5G) offers 5.9 mA/cm² above the band gap of 2.53 eV, of which a film 500 nm thick on a mirror, with no reflection at its front, absorbs 0.2 by direct transitions. With only the radiative loss of a perfect absorber with that gap, a film's efficiency would be 0.5%. With so indirect a gap a real film also absorbs with a phonon's help, as silicon does, and could be far more efficient."]}, "run_times": {"this_property": ["HSE06 single point with band energies (9 atoms, 5×5×5 k-mesh, bands at 1 k-point): 6 s on 16 vCPUs (Intel Xeon).", "r²SCAN single point with independent-particle optics (9 atoms, 6×6×6 k-mesh, 37 bands, k·p interpolation between the k-points): 13 s on 4 vCPUs (Intel Xeon).", "r²SCAN single point with independent-particle optics (9 atoms, 6×6×6 k-mesh, 1 k-point for the optics, 13 empty bands): 3 s on 4 vCPUs (Intel Xeon).", "Together these used 2.7 vCPU-minutes."]}}